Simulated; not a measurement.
{"formula": "AgMgSn2Te4", "space_group": "P2/m", "property": "surface energy and work function", "of": {"face": "(1 0 0)", "termination": "half a plane of AgMg, with 2 Te at 1.64 Å beneath it as cut"}, "method": {"name": "r²SCAN+rVV10 on a slab", "program": "dft", "known_error": "In our r²SCAN tests, work functions were 0.2 eV too low on average and up to 0.7 (37 faces of 16 crystals), and five elements' mean surface energies within 21% of measurement; compounds' are untested."}, "notes": ["The surface stress is rough: in our test on one face of a metal, it went from 0.8 to 1.9 N/m with the mesh and the thickness.", "The cut leaves half of one plane on each side, and a face that ends in a whole plane can have very different values.", "The cut breaks 9.4 Ag–Te (2.98 to 3.01 Å) and 9.4 Mg–Te (2.96 to 2.97 Å) bonds per nm², for the two new faces together.", "The slab is bare and stoichiometric. A learned potential (PET-OMat) chose its cut and starting positions, from which r²SCAN+rVV10 relaxed it. A reconstruction may have been missed, and no other thickness was tried.", "The values leave out spin–orbit coupling."], "caution": "Some of these results are doubtful; see the notes after them.", "values": {"surface_energy_J_per_m2": 0.6, "work_function_eV": 4.45, "tensile_surface_stress_averaged_over_directions_N_per_m": -0.7, "outer_atoms_move_out_from_slab_middle_A": {"Mg": -0.99, "Ag": -1.29}}, "structure": {"cell": {"a": 7.442, "b": 4.284, "c": 7.481, "beta": 109.55}, "sites": [["Ag", "1a", 0, 0, 0], ["Mg", "1f", 0, 0.5, 0.5], ["Sn", "1e", 0.5, 0.5, 0], ["Sn", "1g", 0.5, 0, 0.5], ["Te", "2m", 0.2342, 0, 0.7405], ["Te", "2n", 0.2345, 0.5, 0.2479]], "relaxed_in": "r²SCAN+rVV10", "starting_structure": "a calculated one from the Alexandria database", "slab": {"atoms": 32, "thickness_A": 14.0, "surface_cell": {"a": 7.48, "b": 8.57, "gamma": 90.0}}}, "ground_state": {"method": "r²SCAN+rVV10", "program": "dft", "energy_above_hull_meV_per_atom": 31, "magnetic_order": "none"}, "notes_on_the_results": {"notes": ["Relaxing forms new Ag–Sn bonds of 3.13 Å.", "It moves Ag atoms by up to 1.3 Å, so the values are of a face that has rearranged, and may no longer end as it was cut.", "Another cut of this face gives 0.52 J/m²."]}, "run_times": {"this_property": ["The learned potential PET-OMat, first guess at the structure, which DFT may not use (8 atoms): 10 s on 4 vCPUs (AMD EPYC).", "The learned potential PET-OMat, screening and relaxations of candidate slabs, 3 runs (at most 112 atoms): from 40 s (1 face) to 3.5 min (14 faces) on 16 vCPUs (AMD EPYC), summing to 5.0 min.", "r²SCAN+rVV10 relaxation in a fixed cell, 5 runs (cell with vacuum): from 2.0 min (32 atoms, 25 k-points, 7 steps) to 4.8 min (32 atoms, 25 k-points, 6 steps) on 16 vCPUs (Intel Xeon), summing to 14 min.", "r²SCAN+rVV10 single point, 8 runs: from 26 s (8 atoms, 1,001 k-points) to 2.2 min (32 atoms, 56 k-points, cell with vacuum) on 16 vCPUs, summing to 12 min.", "Together these used 8.2 vCPU-hours.", "These runs were for 5 cuts of its faces together."]}}